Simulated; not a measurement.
{"formula": "Rb2SmAcTe4", "space_group": "P2/m", "property": "relaxed structure and formation energy", "method": {"name": "r²SCAN+rVV10", "program": "our DFT code", "known_error": "On compounds with a large volume per atom in our tests, it missed measured formation enthalpies by 0.06 eV per atom and volumes by 1.7% on average."}, "notes": ["A learned potential took the relaxation's first steps, and DFT finished it. No distortion of lower symmetry was looked for, except any that an order of spins or orbitals brings, so the crystal may be unstable against one.", "The values with spin–orbit coupling rest on a further run, with no atom moved. All the others leave it out. In our tests on six compounds, our DFT code and VASP differed by 0.01 eV per atom on average in the coupling's effect on the formation energy.", "The hull is built from a list of measured and predicted phases of these elements, in the same method. Most of those were relaxed by a learned potential and then loosely by DFT, which in a few left the potential's cell as it was.", "A label such as Rb1 counts that element's sites, in the structure's order.", "The formation energy is relative to bcc Rb, rhombohedral Sm, fcc Ac and trigonal Te.", "Our list of phases has no other structure of this formula, so none was compared.", "Sm is calculated as trivalent, with its 4f electrons held in the core, so their moment and levels are left out. Its PAW file is pslibrary's, regenerated with an added f projector that was set by agreement with VASP.", "Holding 4f in the core leaves false steps in formation energy from one lanthanide to the next. The energy above the hull mostly cancels these steps. A frozen 4f shell overstates the lanthanides' contraction. In our r²SCAN tests against measured cells, insulators' volumes were typically 2% too large with Pr or Nd and 1 to 2% too small with Dy to Tm, against 0.5% too large with Y, La or Lu. Sm's empty 4f level may really lie below the conduction band, and narrow the gap.", "Actinium has no stable isotope, so this crystal is radioactive.", "The gap in r²SCAN+rVV10 is typically 20 to 30% too narrow, by our tests.", "With spin–orbit coupling a gap in r²SCAN+rVV10 is usually too narrow, so it needn't be nearer the real one than the gap without.", "Its values with spin–orbit coupling are our DFT code's without it, plus the changes that VASP finds in r²SCAN, since our DFT code can't add it with our PAW files that hold 4f electrons in the core."], "structure": {"cell": {"a": 8.158, "b": 4.7, "c": 8.87, "beta": 107.76}, "sites": [["Rb", "1a", 0, 0, 0], ["Rb", "1e", 0.5, 0.5, 0], ["Sm", "1f", 0, 0.5, 0.5], ["Ac", "1g", 0.5, 0, 0.5], ["Te", "2m", 0.2234, 0, 0.7074], ["Te", "2n", 0.2486, 0.5, 0.286]], "relaxed_in": "r²SCAN+rVV10", "before_relaxation": {"source": "a calculated one from the Alexandria database", "space_group": "P2/m", "cell": {"a": 8.223, "b": 4.742, "c": 9.008, "beta": 107.62}, "sites": [["Rb", "1a", 0, 0, 0], ["Rb", "1e", 0.5, 0.5, 0], ["Sm", "1f", 0, 0.5, 0.5], ["Ac", "1g", 0.5, 0, 0.5], ["Te", "2m", 0.2227, 0, 0.7042], ["Te", "2n", 0.2504, 0.5, 0.2896]]}}, "values": {"formation_energy_eV_per_atom": -1.705, "energy_above_hull_meV_per_atom": 11, "band_gap_eV": 1.82, "gap_is_direct": false, "least_direct_gap_eV": 1.84, "density_g_per_cm3": 5.43, "volume_Å3_per_atom": 40.49, "magnetic_order_without_4f_moments": "none", "formation_energy_with_spin_orbit_eV_per_atom": -1.686, "band_gap_with_spin_orbit_eV": 1.53, "least_direct_gap_with_spin_orbit_eV": 1.55, "dimensions_of_bonding": 3, "is_polar": false, "nearest_neighbours_Å": {"Sm–Te": 3.17, "Ac–Te": 3.31, "Rb–Te": 3.6}, "neighbours": {"Rb1": "6 Te at 3.60 Å [RbTe₆ octahedron, angles 78 to 102°]", "Rb2": "6 Te (4 at 3.71 and 2 at 3.72 Å) [RbTe₆ octahedron, angles 79 to 101°]", "Sm": "6 Te (2 at 3.17 and 4 at 3.19 Å) [SmTe₆ octahedron, angles 85 to 95°]", "Ac": "6 Te (4 at 3.31 and 2 at 3.32 Å) [AcTe₆ octahedron, angles 85 to 95°]", "Te1": "2 Sm at 3.19 Å, 1 Ac at 3.32 Å and 3 Rb (1 at 3.60 and 2 at 3.71 Å)", "Te2": "1 Sm at 3.17 Å, 2 Ac at 3.31 Å and 3 Rb (2 at 3.60 and 1 at 3.72 Å)"}, "lowest_mixture_of_other_formulas": [{"formula": "RbAcTe2", "space_group": "R-3m", "share_of_atoms": 0.5, "formation_energy_eV_per_atom": -1.763, "structure_is_by_analogy": true}, {"formula": "RbSmTe2", "space_group": "R-3m", "share_of_atoms": 0.5, "formation_energy_eV_per_atom": -1.669, "structure_is_from": "the Materials Project"}], "energy_above_that_mixture_meV_per_atom": 11}, "notes_on_the_results": {"notes": ["Through its 6 Te, Sm shares edges with 2 Sm and 4 Ac. Through its 6 Te, Ac shares edges with 4 Sm and 2 Ac. That count leaves out Rb.", "No moments survive from a start with parallel spins.", "The band gap is indirect, from Γ to the zone-boundary point k = (0.5, 0.5, −0.5). The least direct gap lies at Γ. Here k is in the reciprocal axes of the conventional cell.", "In VASP's r²SCAN, the gap with spin–orbit coupling is 1.57 eV, against 1.86 eV without it. Its band edges weren't searched for again with spin–orbit coupling, so its gap with that may be too wide."]}, "run_times": {"relaxation_and_ground_state": ["The learned potential PET-OMat, first guess at the structure, which DFT may not use (8 atoms): 12 s on 4 vCPUs (Intel Xeon).", "Our DFT code, r²SCAN+rVV10 single point (8 atoms, 32 k-points, spin-polarised): 1.8 min on 4 vCPUs (Intel Xeon).", "Our DFT code, r²SCAN+rVV10 relaxation (8 atoms, 32 k-points, 6 steps): 2.8 min on 4 vCPUs (Intel Xeon).", "Our DFT code, r²SCAN+rVV10 relaxation (8 atoms, 120 k-points, 4 steps): 72 s on 16 vCPUs (Intel Xeon).", "Our DFT code, r²SCAN+rVV10 single point with band energies (8 atoms, 32 k-points, bands at 88 k-points): 20 s on 16 vCPUs (Intel Xeon).", "Our DFT code, r²SCAN+rVV10 single point with band energies (8 atoms, 32 k-points, bands at 19 k-points): 39 s on 4 vCPUs (Intel Xeon)."]}}